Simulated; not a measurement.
{"formula": "Ca2Al2SiO7", "space_group": "P2_1", "property": "surface energy and band edges", "of": {"face": "(1 0 0)", "termination": "half a plane of Ca, with Ca at 0.09 Å beneath it as cut"}, "method": {"name": "r²SCAN on a slab, with HSE06 for the band edges that are marked so", "program": "dft", "known_error": "In our tests on ten faces, ionisation energies were on average 0.4 eV off in HSE06 and 0.8 in r²SCAN, and up to 1.1 and 1.7 too low (MgO), and seven faces' affinities 0.3 and 0.4 eV off on average, and up to 0.9 and 1.2; the surface energy is untested."}, "notes": ["The cut leaves half of one plane on each side, and a face that ends in a whole plane can have very different values.", "The slab is bare and stoichiometric. A learned potential (PET-OMat) chose its cut and starting positions, from which r²SCAN relaxed it, with its middle held. A reconstruction may have been missed.", "The remaining notes are on the crystal's structure and ground state.", "The gap in r²SCAN is typically 20 to 30% too narrow, by our tests."], "caution": "The crystal's structure or ground state is in some doubt; see the notes after the results.", "values": {"surface_energy_J_per_m2": 1.16, "ionisation_energy_eV": 3.73, "electron_affinity_eV": -1.37, "ionisation_energy_hse06_eV": 4.45, "electron_affinity_hse06_eV": -1.66, "tensile_surface_stress_averaged_over_directions_N_per_m": -2.1, "outer_atoms_move_out_from_slab_middle_A": {"Ca": -0.44}}, "structure": {"cell": {"a": 5.044, "b": 7.674, "c": 7.698, "beta": 90.76}, "sites": [["Ca", "2a", 0.0042, 0, 0.3974], ["Ca", "2a", 0.0213, 0.32, 0.0721], ["Al", "2a", 0.4626, 0.5251, 0.8938], ["Al", "2a", 0.4982, 0.6662, 0.256], ["Si", "2a", 0.4472, 0.8114, 0.6068], ["O", "2a", 0.1978, 0.0247, 0.1119], ["O", "2a", 0.236, 0.3097, 0.3968], ["O", "2a", 0.2996, 0.7491, 0.425], ["O", "2a", 0.3023, 0.3338, 0.8216], ["O", "2a", 0.3077, 0.5741, 0.0902], ["O", "2a", 0.3105, 0.0008, 0.6441], ["O", "2a", 0.3204, 0.6832, 0.7535]], "relaxed_in": "r²SCAN", "starting_structure": "a calculated one from the Alexandria database", "slab": {"atoms": 96, "thickness_A": 20.2, "surface_cell": {"a": 7.67, "b": 7.7, "gamma": 90.0}}}, "ground_state": {"method": "r²SCAN", "program": "dft", "energy_above_hull_meV_per_atom": 0, "magnetic_order": "none"}, "notes_on_the_results": {"notes": ["The slab's lowest empty level lies 1.8 eV below the crystal's conduction band. It isn't counted as a state of the face, since it is bound by under 0.7 eV, if at all, and so probably spreads into the vacuum.", "The cut breaks 23.7 Ca–O (2.38 to 2.82 Å) bonds per nm², besides 3.4 Ca–O (3.10 Å) contacts, for the two new faces together.", "The remaining notes are on the crystal's structure and ground state.", "Learned potentials relaxed some other structures of this formula and put them higher, and DFT didn't calculate them, so one may still be lower."]}, "run_times": {"this_property": ["The learned potential PET-OMat, first guess at the structure, which DFT may not use (24 atoms): 11 s on 4 vCPUs (AMD EPYC).", "The learned potential PET-OMat, screening and relaxations of candidate slabs, 3 runs (at most 128 atoms): from 3.0 min (1 face) to 14 min (13 faces) on 16 vCPUs (AMD EPYC), summing to 23 min.", "r²SCAN relaxation in a fixed cell, 8 runs (cell with vacuum): from 30 s (48 atoms, 12 k-points, 6 steps) to 2.4 min (72 atoms, 12 k-points, 12 steps) on 16 vCPUs, summing to 8.8 min.", "r²SCAN single point, 10 runs (cell with vacuum): from 17 s (72 atoms, 4 k-points) to 55 s (120 atoms, 9 k-points) on 16 vCPUs (Intel Xeon), summing to 6.0 min.", "r²SCAN single point, 5 runs: from 29 s (24 atoms, 45 k-points) to 67 s (48 atoms, 6 k-points, cell with vacuum) on 4 vCPUs (Intel Xeon), summing to 3.9 min.", "r²SCAN single point with band energies, 4 runs (cell with vacuum): from 90 s (72 atoms, 12 k-points, bands at 22 k-points) to 3.0 min (96 atoms, 9 k-points, bands at 16 k-points) on 16 vCPUs (Intel Xeon), summing to 8.5 min.", "r²SCAN single point with band energies, 2 runs (24 atoms, bands at 1 k-point): 18 s (16 k-points) and 31 s (36 k-points) on 4 vCPUs (Intel Xeon).", "HSE06 single point (24 atoms, 16 k-points): 18 s on 16 vCPUs (AMD EPYC).", "HSE06 single point, 4 runs (cell with vacuum): from 95 s to 1.9 min (both of those: 72 atoms, 4 k-points) on 16 vCPUs (Intel Xeon), summing to 6.8 min.", "Together these used 14 vCPU-hours.", "These runs were for 4 cuts of its faces together."]}}